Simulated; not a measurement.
{"formula": "YCu3(OH)6Cl3", "space_group": "P-3m1", "property": "electronic permittivity and Born charges", "method": {"name": "HSE06 perturbation theory, with the ions held, on the structure from r²SCAN, in its magnetic order and averaged over that order's domains", "program": "dft", "known_error": "In our tests of HSE06 on 15 magnetic insulators, beside four in which it gave no value or didn't finish, the electronic permittivity was typically 6% from the measured one, and no crystal's mean error was much over 10%, except in two compounds of Eu, whose values were 20 and 51% too high, but no tested crystal was molecular or hydrogen-bonded."}, "notes": ["The indices and the reflectance, at normal incidence, hold well below the gap and above the vibrations, and the polarisability is by Clausius and Mossotti's relation. A single permittivity is a mean over directions, and the single index and the reflectance follow from the mean electronic permittivity. The principal indices are listed lowest first, and the birefringence is their spread.", "Tensors have x along a and y in the plane of a and b, and a Born tensor is that of the atom at its site's listed position, with a row for each direction of the field. An element's sites are numbered in the structure's order.", "The structure's stability wasn't tested in HSE06.", "The remaining notes are on the crystal's structure and ground state.", "r²SCAN can choose the wrong magnetic order, or give one to a crystal that really has none."], "caution": "The crystal's structure or ground state is in some doubt; see the notes after the results.", "structure": {"cell": {"a": 6.765, "c": 5.587}, "sites": [["Y", "1a", 0, 0, 0], ["Cu", "3e", 0.5, 0, 0], ["O", "6i", 0.1915, 0.8085, 0.1321], ["H", "6i", 0.2071, 0.7929, 0.3037], ["Cl", "1b", 0, 0, 0.5], ["Cl", "2d", "1/3", "2/3", 0.6286]], "relaxed_in": "r²SCAN", "starting_structure": "a calculated one from the Open Quantum Materials Database"}, "values": {"electronic_permittivity": 3.25, "refractive_index": 1.8, "principal_refractive_indices": [1.8, 1.8, 1.81], "birefringence": 0.01, "reflectance_below_the_gap": 0.082, "electronic_polarisability_Å3_per_formula_unit": 22.7, "electronic_permittivity_tensor": [[3.24, 0, 0], [0, 3.24, 0], [0, 0, 3.28]], "born_charges_e": [{"site": "Y", "mean": 3.94, "tensor": [[3.89, 0, 0], [0, 3.89, 0], [0, 0, 4.03]]}, {"site": "Cu", "mean": 2.04, "tensor": [[2.15, 0, 0], [0, 2.24, -0.23], [0, -0.04, 1.74]]}, {"site": "O", "mean": -1.56, "tensor": [[-1.6, -0.04, -0.04], [-0.04, -1.65, 0.02], [-0.01, 0.01, -1.43]]}, {"site": "H", "mean": 0.54, "tensor": [[0.49, -0.14, 0.18], [-0.14, 0.33, -0.1], [0.18, -0.11, 0.81]]}, {"site": "Cl1", "mean": -1.29, "tensor": [[-0.83, 0, 0], [0, -0.83, 0], [0, 0, -2.2]]}, {"site": "Cl2", "mean": -1.34, "tensor": [[-1.18, 0, 0], [0, -1.18, 0], [0, 0, -1.68]]}]}, "ground_state": {"method": "r²SCAN", "program": "dft", "energy_above_hull_meV_per_atom": 0, "magnetic_order": "antiferromagnetic"}, "notes_on_the_results": {"notes": ["The remaining notes are on the crystal's structure and ground state.", "A non-collinear magnetic order, of which none was calculated, is likely to be lower.", "In its magnetic order, a distortion shifts atoms by up to 0.03 Å, which is averaged out in the structure that is given.", "Without a U, the gap in r²SCAN of a compound with moments on an open d shell can be several times too narrow."]}, "run_times": {"this_property": ["HSE06 single point (38 atoms, 16 k-points, spin-polarised): 2.1 min on 16 vCPUs (Intel Xeon).", "HSE06 DFPT permittivity and Born charges with their ground state (38 atoms, 16 k-points, further k-points of its own for the field's response, spin-polarised): 27 min on 32 vCPUs (Intel Xeon).", "Together these used 15 vCPU-hours."]}}